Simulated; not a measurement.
{"series": "A molecule breaks one of a surface atom's bonds (the etchant: HF; the surface: α-cristobalite SiO₂(101) with 4.9 single silanols per nm²; the site: 1; the bond: to *O (a back bond); the atom's end groups: (OCH₃); the atom's bonds to the solid: 3)", "what_changes": "the proton's relay", "about": "These values are gathered from the members' own records, and the series may have further members that aren't given here. A pair of members is compared in the methods that have both. The methods disagree on it if two put it in opposite orders, each by more than any stated margin, and it's otherwise too close to tell if one is within that margin. Signs are counted likewise. A percentage is null where the mean size is within the margin. Agreement between methods doesn't show that they're right.", "quantities": [{"quantity": "the barrier from the lowest earlier minimum on the surface to the saddle, in eV", "methods_and_checks": ["Plane-wave PAW DFT on slabs in VASP 6.6.1, with no zero-point terms. A learned potential proposed the structures, r²SCAN+rVV10 converged them, and any other method is a single point on those. Where 17 saddles from the same search were set against experiments, mostly for small molecules on silicon and metals, r²SCAN+rVV10's energy from the gas was off by 0.38 eV on average (70% of their mean size), and too low in 16. Against seven measured activation energies of eliminations from silanes, halodisilanes and germanes in the gas, r²SCAN+rVV10 with zero-point terms was off by 0.18 eV on average (8%), and missed our mark on the changes between like reactions (0.28 eV off, or about 100% of their mean size). On those molecules ωB97M-V (7%) and CCSD(T) (5%) met our marks. The highest step of one atom's removal didn't predict the measured activation energies of eight whole etches of Si and SiO₂, and missed our mark. Three of those, all by halogens or their atoms, had a stage for which no path to a stable product was found, and the other five were off by 0.8 eV on average (about 80%). These checks, and any counts of repeated searches, are from calculations in our DFT code, another code. The quickest 26 of 28 steps that were searched afresh in both codes had the same sort of outcome, though in one a search found only a part of the path. Their r²SCAN+rVV10 barriers and other energies differed by a mean 0.018 eV (under 2%), and by at most 0.05 eV but for two reaction energies (0.13 and 0.28 eV), whose searches probably found different products. The other 2 weren't compared. RPBE has no dispersion term, so can put a state that dispersion binds, as it does a large adsorbed molecule, far too high. The methods' agreement is therefore also counted without it. A value “on a cluster” is a hybrid's on the slab, corrected to the named method on a cluster that is cut from it, and so isn't independent of that hybrid's."], "members": [{"member": "H₂O", "r²SCAN+rVV10": 1.07, "CCSD(T) on a cluster": 1.29, "HSE06-D3(BJ)": 1.27, "rev-vdW-DF2": 1.18, "RPBE": 1.55, "ωB97M-V on a cluster": 1.2}, {"member": "none", "r²SCAN+rVV10": 1.61, "CCSD(T) on a cluster": 1.76, "HSE06-D3(BJ)": 1.7, "rev-vdW-DF2": 1.56, "RPBE": 1.66, "ωB97M-V on a cluster": 1.66}], "agreement": {"margin": 0.03, "all methods but CCSD(T) on a cluster and RPBE and ωB97M-V on a cluster": {"on_each_member's_sign": {"agree": 2, "disagree": 0}, "on_each_pair's_order": {"agree": 1, "disagree": 0}}, "all methods": {"on_each_member's_sign": {"agree": 2, "disagree": 0}, "on_each_pair's_order": {"agree": 1, "disagree": 0}}, "HSE06-D3(BJ) against r²SCAN+rVV10": {"on_each_member's_sign": {"agree": 2, "disagree": 0}, "on_each_pair's_order": {"agree": 1, "disagree": 0}, "mean_difference": 0.145, "mean_absolute_difference_as_percent_of_the_mean_size": 10.8, "mean_absolute_difference_in_changes_between_members_as_percent_of_their_mean_size": 20.4}, "rev-vdW-DF2 against r²SCAN+rVV10": {"on_each_member's_sign": {"agree": 2, "disagree": 0}, "on_each_pair's_order": {"agree": 1, "disagree": 0}, "mean_difference": 0.03, "mean_absolute_difference_as_percent_of_the_mean_size": 6.0, "mean_absolute_difference_in_changes_between_members_as_percent_of_their_mean_size": 29.6}, "CCSD(T) on a cluster against r²SCAN+rVV10": {"on_each_member's_sign": {"agree": 2, "disagree": 0}, "on_each_pair's_order": {"agree": 1, "disagree": 0}, "mean_difference": 0.185, "mean_absolute_difference_as_percent_of_the_mean_size": 13.8, "mean_absolute_difference_in_changes_between_members_as_percent_of_their_mean_size": 13.0}, "RPBE against r²SCAN+rVV10": {"on_each_member's_sign": {"agree": 2, "disagree": 0}, "on_each_pair's_order": {"agree": 1, "disagree": 0}, "mean_difference": 0.265, "mean_absolute_difference_as_percent_of_the_mean_size": 19.8, "mean_absolute_difference_in_changes_between_members_as_percent_of_their_mean_size": 79.6}, "ωB97M-V on a cluster against r²SCAN+rVV10": {"on_each_member's_sign": {"agree": 2, "disagree": 0}, "on_each_pair's_order": {"agree": 1, "disagree": 0}, "mean_difference": 0.09, "mean_absolute_difference_as_percent_of_the_mean_size": 6.7, "mean_absolute_difference_in_changes_between_members_as_percent_of_their_mean_size": 14.8}}}, {"quantity": "the largest rise on the whole way from the reactants to the products, any desorption included, in eV", "methods_and_checks": ["Plane-wave PAW DFT on slabs in VASP 6.6.1, with no zero-point terms. A learned potential proposed the structures, r²SCAN+rVV10 converged them, and any other method is a single point on those. Where 17 saddles from the same search were set against experiments, mostly for small molecules on silicon and metals, r²SCAN+rVV10's energy from the gas was off by 0.38 eV on average (70% of their mean size), and too low in 16. Against seven measured activation energies of eliminations from silanes, halodisilanes and germanes in the gas, r²SCAN+rVV10 with zero-point terms was off by 0.18 eV on average (8%), and missed our mark on the changes between like reactions (0.28 eV off, or about 100% of their mean size). On those molecules ωB97M-V (7%) and CCSD(T) (5%) met our marks. The highest step of one atom's removal didn't predict the measured activation energies of eight whole etches of Si and SiO₂, and missed our mark. Three of those, all by halogens or their atoms, had a stage for which no path to a stable product was found, and the other five were off by 0.8 eV on average (about 80%). These checks, and any counts of repeated searches, are from calculations in our DFT code, another code. The quickest 26 of 28 steps that were searched afresh in both codes had the same sort of outcome, though in one a search found only a part of the path. Their r²SCAN+rVV10 barriers and other energies differed by a mean 0.018 eV (under 2%), and by at most 0.05 eV but for two reaction energies (0.13 and 0.28 eV), whose searches probably found different products. The other 2 weren't compared. RPBE has no dispersion term, so can put a state that dispersion binds, as it does a large adsorbed molecule, far too high. The methods' agreement is therefore also counted without it. A value “on a cluster” is a hybrid's on the slab, corrected to the named method on a cluster that is cut from it, and so isn't independent of that hybrid's."], "members": [{"member": "H₂O", "note": "It includes the relay's own desorption. In r²SCAN+rVV10 its surface after the step lies 0.74 eV above the lowest product found, so a better way to the gas may need up to that much less.", "r²SCAN+rVV10": 1.65, "CCSD(T) on a cluster": 1.66, "HSE06-D3(BJ)": 1.77, "rev-vdW-DF2": 1.74, "RPBE": 1.73, "ωB97M-V on a cluster": 1.66}, {"member": "none", "r²SCAN+rVV10": 1.61, "CCSD(T) on a cluster": 1.76, "HSE06-D3(BJ)": 1.7, "rev-vdW-DF2": 1.56, "RPBE": 1.66, "ωB97M-V on a cluster": 1.66}], "agreement": {"margin": 0.03, "all methods but CCSD(T) on a cluster and RPBE and ωB97M-V on a cluster": {"on_each_member's_sign": {"agree": 2, "disagree": 0}, "on_each_pair's_order": {"agree": 1, "disagree": 0}}, "all methods": {"on_each_member's_sign": {"agree": 2, "disagree": 0}, "on_each_pair's_order": {"agree": 0, "disagree": 1}}, "HSE06-D3(BJ) against r²SCAN+rVV10": {"on_each_member's_sign": {"agree": 2, "disagree": 0}, "on_each_pair's_order": {"agree": 1, "disagree": 0}, "mean_difference": 0.105, "mean_absolute_difference_as_percent_of_the_mean_size": 6.4, "mean_absolute_difference_in_changes_between_members_as_percent_of_their_mean_size": 75.0}, "rev-vdW-DF2 against r²SCAN+rVV10": {"on_each_member's_sign": {"agree": 2, "disagree": 0}, "on_each_pair's_order": {"agree": 1, "disagree": 0}, "mean_difference": 0.02, "mean_absolute_difference_as_percent_of_the_mean_size": 4.3, "mean_absolute_difference_in_changes_between_members_as_percent_of_their_mean_size": 350.0}, "CCSD(T) on a cluster against r²SCAN+rVV10": {"on_each_member's_sign": {"agree": 2, "disagree": 0}, "on_each_pair's_order": {"agree": 0, "disagree": 1}, "mean_difference": 0.08, "mean_absolute_difference_as_percent_of_the_mean_size": 4.9, "mean_absolute_difference_in_changes_between_members_as_percent_of_their_mean_size": 350.0}, "RPBE against r²SCAN+rVV10": {"on_each_member's_sign": {"agree": 2, "disagree": 0}, "on_each_pair's_order": {"agree": 1, "disagree": 0}, "mean_difference": 0.065, "mean_absolute_difference_as_percent_of_the_mean_size": 4.0, "mean_absolute_difference_in_changes_between_members_as_percent_of_their_mean_size": 75.0}, "ωB97M-V on a cluster against r²SCAN+rVV10": {"on_each_member's_sign": {"agree": 2, "disagree": 0}, "on_each_pair's_order": {"agree": 0, "disagree": 0, "too_close_to_tell": 1}, "mean_difference": 0.03, "mean_absolute_difference_as_percent_of_the_mean_size": 1.8, "mean_absolute_difference_in_changes_between_members_as_percent_of_their_mean_size": 100.0}}}, {"quantity": "the saddle's energy from the gas, in eV", "methods_and_checks": ["Plane-wave PAW DFT on slabs in VASP 6.6.1, with no zero-point terms. A learned potential proposed the structures, r²SCAN+rVV10 converged them, and any other method is a single point on those. Where 17 saddles from the same search were set against experiments, mostly for small molecules on silicon and metals, r²SCAN+rVV10's energy from the gas was off by 0.38 eV on average (70% of their mean size), and too low in 16. Against seven measured activation energies of eliminations from silanes, halodisilanes and germanes in the gas, r²SCAN+rVV10 with zero-point terms was off by 0.18 eV on average (8%), and missed our mark on the changes between like reactions (0.28 eV off, or about 100% of their mean size). On those molecules ωB97M-V (7%) and CCSD(T) (5%) met our marks. The highest step of one atom's removal didn't predict the measured activation energies of eight whole etches of Si and SiO₂, and missed our mark. Three of those, all by halogens or their atoms, had a stage for which no path to a stable product was found, and the other five were off by 0.8 eV on average (about 80%). These checks, and any counts of repeated searches, are from calculations in our DFT code, another code. The quickest 26 of 28 steps that were searched afresh in both codes had the same sort of outcome, though in one a search found only a part of the path. Their r²SCAN+rVV10 barriers and other energies differed by a mean 0.018 eV (under 2%), and by at most 0.05 eV but for two reaction energies (0.13 and 0.28 eV), whose searches probably found different products. The other 2 weren't compared. RPBE has no dispersion term, so can put a state that dispersion binds, as it does a large adsorbed molecule, far too high. The methods' agreement is therefore also counted without it. A value “on a cluster” is a hybrid's on the slab, corrected to the named method on a cluster that is cut from it, and so isn't independent of that hybrid's."], "members": [{"member": "H₂O", "r²SCAN+rVV10": -0.35, "CCSD(T) on a cluster": 0.03, "HSE06-D3(BJ)": -0.1, "rev-vdW-DF2": -0.15, "RPBE": 0.68, "ωB97M-V on a cluster": -0.12}, {"member": "none", "r²SCAN+rVV10": 0.84, "CCSD(T) on a cluster": 1.1, "HSE06-D3(BJ)": 0.98, "rev-vdW-DF2": 0.85, "RPBE": 1.22, "ωB97M-V on a cluster": 0.97}], "agreement": {"margin": 0.03, "all methods but CCSD(T) on a cluster and RPBE and ωB97M-V on a cluster": {"on_each_member's_sign": {"agree": 2, "disagree": 0}, "on_each_pair's_order": {"agree": 1, "disagree": 0}}, "all methods": {"on_each_member's_sign": {"agree": 1, "disagree": 1}, "on_each_pair's_order": {"agree": 1, "disagree": 0}}, "HSE06-D3(BJ) against r²SCAN+rVV10": {"on_each_member's_sign": {"agree": 2, "disagree": 0}, "on_each_pair's_order": {"agree": 1, "disagree": 0}, "mean_difference": 0.195, "mean_absolute_difference_as_percent_of_the_mean_size": 32.8, "mean_absolute_difference_in_changes_between_members_as_percent_of_their_mean_size": 9.2}, "rev-vdW-DF2 against r²SCAN+rVV10": {"on_each_member's_sign": {"agree": 2, "disagree": 0}, "on_each_pair's_order": {"agree": 1, "disagree": 0}, "mean_difference": 0.105, "mean_absolute_difference_as_percent_of_the_mean_size": 17.6, "mean_absolute_difference_in_changes_between_members_as_percent_of_their_mean_size": 16.0}, "CCSD(T) on a cluster against r²SCAN+rVV10": {"on_each_member's_sign": {"agree": 1, "disagree": 0, "too_close_to_tell": 1}, "on_each_pair's_order": {"agree": 1, "disagree": 0}, "mean_difference": 0.32, "mean_absolute_difference_as_percent_of_the_mean_size": 53.8, "mean_absolute_difference_in_changes_between_members_as_percent_of_their_mean_size": 10.1}, "RPBE against r²SCAN+rVV10": {"on_each_member's_sign": {"agree": 1, "disagree": 1}, "on_each_pair's_order": {"agree": 1, "disagree": 0}, "mean_difference": 0.705, "mean_absolute_difference_as_percent_of_the_mean_size": 118.5, "mean_absolute_difference_in_changes_between_members_as_percent_of_their_mean_size": 54.6}, "ωB97M-V on a cluster against r²SCAN+rVV10": {"on_each_member's_sign": {"agree": 2, "disagree": 0}, "on_each_pair's_order": {"agree": 1, "disagree": 0}, "mean_difference": 0.18, "mean_absolute_difference_as_percent_of_the_mean_size": 30.3, "mean_absolute_difference_in_changes_between_members_as_percent_of_their_mean_size": 8.4}}}, {"quantity": "the adsorption energy, in eV", "methods_and_checks": ["Plane-wave PAW DFT on slabs in VASP 6.6.1, with no zero-point terms. A learned potential proposed the structures, r²SCAN+rVV10 converged them, and any other method is a single point on those. Where 17 saddles from the same search were set against experiments, mostly for small molecules on silicon and metals, r²SCAN+rVV10's energy from the gas was off by 0.38 eV on average (70% of their mean size), and too low in 16. Against seven measured activation energies of eliminations from silanes, halodisilanes and germanes in the gas, r²SCAN+rVV10 with zero-point terms was off by 0.18 eV on average (8%), and missed our mark on the changes between like reactions (0.28 eV off, or about 100% of their mean size). On those molecules ωB97M-V (7%) and CCSD(T) (5%) met our marks. The highest step of one atom's removal didn't predict the measured activation energies of eight whole etches of Si and SiO₂, and missed our mark. Three of those, all by halogens or their atoms, had a stage for which no path to a stable product was found, and the other five were off by 0.8 eV on average (about 80%). These checks, and any counts of repeated searches, are from calculations in our DFT code, another code. The quickest 26 of 28 steps that were searched afresh in both codes had the same sort of outcome, though in one a search found only a part of the path. Their r²SCAN+rVV10 barriers and other energies differed by a mean 0.018 eV (under 2%), and by at most 0.05 eV but for two reaction energies (0.13 and 0.28 eV), whose searches probably found different products. The other 2 weren't compared. RPBE has no dispersion term, so can put a state that dispersion binds, as it does a large adsorbed molecule, far too high. The methods' agreement is therefore also counted without it. A value “on a cluster” is a hybrid's on the slab, corrected to the named method on a cluster that is cut from it, and so isn't independent of that hybrid's."], "members": [{"member": "H₂O", "r²SCAN+rVV10": -1.42, "CCSD(T) on a cluster": -1.26, "HSE06-D3(BJ)": -1.37, "rev-vdW-DF2": -1.33, "RPBE": -0.87, "ωB97M-V on a cluster": -1.32}, {"member": "none", "r²SCAN+rVV10": -0.77, "CCSD(T) on a cluster": -0.66, "HSE06-D3(BJ)": -0.72, "rev-vdW-DF2": -0.7, "RPBE": -0.44, "ωB97M-V on a cluster": -0.69}], "agreement": {"margin": 0.03, "all methods but CCSD(T) on a cluster and RPBE and ωB97M-V on a cluster": {"on_each_member's_sign": {"agree": 2, "disagree": 0}, "on_each_pair's_order": {"agree": 1, "disagree": 0}}, "all methods": {"on_each_member's_sign": {"agree": 2, "disagree": 0}, "on_each_pair's_order": {"agree": 1, "disagree": 0}}, "HSE06-D3(BJ) against r²SCAN+rVV10": {"on_each_member's_sign": {"agree": 2, "disagree": 0}, "on_each_pair's_order": {"agree": 1, "disagree": 0}, "mean_difference": 0.05, "mean_absolute_difference_as_percent_of_the_mean_size": 4.6, "mean_absolute_difference_in_changes_between_members_as_percent_of_their_mean_size": 0.0}, "rev-vdW-DF2 against r²SCAN+rVV10": {"on_each_member's_sign": {"agree": 2, "disagree": 0}, "on_each_pair's_order": {"agree": 1, "disagree": 0}, "mean_difference": 0.08, "mean_absolute_difference_as_percent_of_the_mean_size": 7.3, "mean_absolute_difference_in_changes_between_members_as_percent_of_their_mean_size": 3.1}, "CCSD(T) on a cluster against r²SCAN+rVV10": {"on_each_member's_sign": {"agree": 2, "disagree": 0}, "on_each_pair's_order": {"agree": 1, "disagree": 0}, "mean_difference": 0.135, "mean_absolute_difference_as_percent_of_the_mean_size": 12.3, "mean_absolute_difference_in_changes_between_members_as_percent_of_their_mean_size": 7.7}, "RPBE against r²SCAN+rVV10": {"on_each_member's_sign": {"agree": 2, "disagree": 0}, "on_each_pair's_order": {"agree": 1, "disagree": 0}, "mean_difference": 0.44, "mean_absolute_difference_as_percent_of_the_mean_size": 40.2, "mean_absolute_difference_in_changes_between_members_as_percent_of_their_mean_size": 33.8}, "ωB97M-V on a cluster against r²SCAN+rVV10": {"on_each_member's_sign": {"agree": 2, "disagree": 0}, "on_each_pair's_order": {"agree": 1, "disagree": 0}, "mean_difference": 0.09, "mean_absolute_difference_as_percent_of_the_mean_size": 8.2, "mean_absolute_difference_in_changes_between_members_as_percent_of_their_mean_size": 3.1}}}, {"quantity": "the reaction energy, in eV", "methods_and_checks": ["Plane-wave PAW DFT on slabs in VASP 6.6.1, with no zero-point terms. A learned potential proposed the structures, r²SCAN+rVV10 converged them, and any other method is a single point on those. Where 17 saddles from the same search were set against experiments, mostly for small molecules on silicon and metals, r²SCAN+rVV10's energy from the gas was off by 0.38 eV on average (70% of their mean size), and too low in 16. Against seven measured activation energies of eliminations from silanes, halodisilanes and germanes in the gas, r²SCAN+rVV10 with zero-point terms was off by 0.18 eV on average (8%), and missed our mark on the changes between like reactions (0.28 eV off, or about 100% of their mean size). On those molecules ωB97M-V (7%) and CCSD(T) (5%) met our marks. The highest step of one atom's removal didn't predict the measured activation energies of eight whole etches of Si and SiO₂, and missed our mark. Three of those, all by halogens or their atoms, had a stage for which no path to a stable product was found, and the other five were off by 0.8 eV on average (about 80%). These checks, and any counts of repeated searches, are from calculations in our DFT code, another code. The quickest 26 of 28 steps that were searched afresh in both codes had the same sort of outcome, though in one a search found only a part of the path. Their r²SCAN+rVV10 barriers and other energies differed by a mean 0.018 eV (under 2%), and by at most 0.05 eV but for two reaction energies (0.13 and 0.28 eV), whose searches probably found different products. The other 2 weren't compared. RPBE has no dispersion term, so can put a state that dispersion binds, as it does a large adsorbed molecule, far too high. The methods' agreement is therefore also counted without it. A value “on a cluster” is a hybrid's on the slab, corrected to the named method on a cluster that is cut from it, and so isn't independent of that hybrid's. A relay comes back unchanged, so it can't change this energy. Any differences here only show which forms of the surface and the product each case's search found."], "members": [{"member": "H₂O", "note": "It's to the lowest product found, which is at another bond or site than the path. The path's own is +0.23 eV in r²SCAN+rVV10.", "r²SCAN+rVV10": -0.51, "HSE06-D3(BJ)": -0.38, "rev-vdW-DF2": -0.42, "RPBE": -0.08}, {"member": "none", "note": "It's to the lowest product found, which is at another bond or site than the path. The path's own is +0.20 eV in r²SCAN+rVV10. ", "r²SCAN+rVV10": -0.51, "HSE06-D3(BJ)": -0.37, "rev-vdW-DF2": -0.42, "RPBE": -0.08}], "agreement": {"margin": 0.03, "all methods but RPBE": {"on_each_member's_sign": {"agree": 2, "disagree": 0}, "on_each_pair's_order": {"agree": 0, "disagree": 0, "too_close_to_tell": 1}}, "all methods": {"on_each_member's_sign": {"agree": 2, "disagree": 0}, "on_each_pair's_order": {"agree": 0, "disagree": 0, "too_close_to_tell": 1}}, "HSE06-D3(BJ) against r²SCAN+rVV10": {"on_each_member's_sign": {"agree": 2, "disagree": 0}, "on_each_pair's_order": {"agree": 0, "disagree": 0, "too_close_to_tell": 1}, "mean_difference": 0.135, "mean_absolute_difference_as_percent_of_the_mean_size": 26.5, "mean_absolute_difference_in_changes_between_members_as_percent_of_their_mean_size": null}, "rev-vdW-DF2 against r²SCAN+rVV10": {"on_each_member's_sign": {"agree": 2, "disagree": 0}, "on_each_pair's_order": {"agree": 0, "disagree": 0, "too_close_to_tell": 1}, "mean_difference": 0.09, "mean_absolute_difference_as_percent_of_the_mean_size": 17.6, "mean_absolute_difference_in_changes_between_members_as_percent_of_their_mean_size": null}, "RPBE against r²SCAN+rVV10": {"on_each_member's_sign": {"agree": 2, "disagree": 0}, "on_each_pair's_order": {"agree": 0, "disagree": 0, "too_close_to_tell": 1}, "mean_difference": 0.43, "mean_absolute_difference_as_percent_of_the_mean_size": 84.3, "mean_absolute_difference_in_changes_between_members_as_percent_of_their_mean_size": null}}}]}